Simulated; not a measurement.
{"defect": "a dangling bond on C, backed by three C (a C on a Si site of the top layer)", "passivant": "B in place of the C", "place": "1.1 Å into the 4H-SiC from interface 1, the Si face, (0001), of 4H-SiC under SiO₂", "stack": "SiO₂ on the polar faces of 4H-SiC (model 4)", "series": ["one dangling bond's passivants (at H183, a dangling bond on C, backed by three C (a C on a Si site of the top layer)) in a stack of SiO₂ on the polar faces of 4H-SiC (model 4), by the passivant"], "model": "The clean cell has 280 atoms and is 11.1 × 11.1 Å in the plane. It repeats 15 Å of 4H-SiC and 11 Å of amorphous SiO₂, with no vacuum. In the plane the 4H-SiC has r²SCAN's lattice constant (a = 3.078 Å). The film is one small, fully bonded network of about 2.3 g/cm³, which stands in for the glass. Interface 1 has 11 Si–O bonds to the film, with one C adatom on a hollow between three Si (the H3 site) and one C atom on a Si site of the top plane. Interface 2 has six C–Si and three C–O bonds to the film. The cell is one of 48 networks that were annealed by switching bonds under a model of springs, with eight H atoms on chosen sorts of site. The learned potential PET-MAD relaxed the lowest, and r²SCAN chose among eight for a low energy, a clean gap, a small field in the channel and a usual density. The cell was aged until 47 anneals and pushes with PET-MAD proposed nothing that r²SCAN put 0.01 eV lower. r²SCAN then relaxed its atoms and its period. A real interface has many local structures, and this is only one.", "method": "Plane-wave PAW DFT in our DFT code, with waves that fade out about a cutoff of 510 eV and end at 561, the one k-point (¼, ¼, ¼) and 0.01 eV of Gaussian smearing. The meta-GGA r²SCAN and the screened hybrid HSE06 each relaxed all the atoms, at a fixed lattice. The learned potential PET-MAD, which knows no charge, relaxed 11 starts of the bare defect and 15 with the passivant, and proposed their forms. Rough neutral single points, and then the relaxed states' orbitals, suggested which charges could be stable with the Fermi level between about -1.6 and 4.7 eV on HSE06's scale below. No charge past ±4 was tried, nor past ±2 in a cell that differs from the clean one only by an O atom or an added H. r²SCAN relaxed the likeliest forms, and any that were built by rule, with the charge +1, 0 or −1 when bare and +2, 0 or −2 with the passivant. HSE06 relaxed the lowest of them, and further starts. Each charge's lowest state was then solved again with a free spin and a search for lower electronic states. A charge counts only if it stays at the defect, and its periodic images are removed by this study's own solution of Komsa and Pasquarello's model for layered dielectrics. The single points are only of the charges that HSE06 holds. So small a cell can't show a shallow level. A layer's band edges are calculated apart, in the same functional on a k-mesh, and lined up by the potential at its inner atoms. They are the bulk material's, and lack a thin layer's confinement, though a monolayer's are those of the lone sheet. A crystal's have r²SCAN's shift from spin–orbit coupling, which nothing else has, and a glass's lie in the tails of its bands. No energy has vibrations or temperature.", "known_errors": "Against 10 measured activation energies of H₂'s reaction with dangling bonds and of the H's loss, with zero-point terms, HSE06 was 0.35 eV off on average (16% of their size). That missed our marks, but beat predicting no change between like cases. The others' mean misses were: HISS 0.36 eV (17%), r²SCAN 0.39 eV (18%). At the Si and Ge of a channel, its barriers counted from H₂ in the gas were on average 0.33 eV too low (21%), and its energies to free an H atom 0.48 eV too high (18%). Some of the measured barriers count from H₂ dissolved in the oxide, which could move that first error by 0.1 eV (6%) either way. Those are all in Si, SiGe, SiC or SiO₂, and no other material's, passivant's or step's energy was checked. r²SCAN's anharmonic X–H stretches were on average 2.6% from 12 measured ones, some of them on free surfaces. That failed our check, as it did no better between like cases than predicting no change. Against 10 measured levels of dangling bonds at Si and SiC under SiO₂, HSE06 was 0.58 eV off on average (28% of the gap). That failed our check, as it did no better between like cases than predicting no change. On Si its +1/0 levels were on average 0.31 eV too low (28%), and its 0/−1 levels 0.13 eV too high (12%). On SiC those of a C adatom over a second-layer C, which may not be the measured centre, were 2.01 eV too high (62%). On the hollow site, which was tried afterwards, its +1/0 level was 0.43 eV too low (13%), and its 0/−1 level 0.92 eV too high (28%). Against 46 measured levels of main-group defects in bulk crystals, placed in the middle of such stacks' channels, HSE06 gave a value for 43, and was 0.13 eV off on average (7% of the gap). That missed our marks, but beat predicting no change between like cases. Against 24 measured levels of transition metals placed likewise, HSE06 was 0.18 eV off on average (13% of the gap). That passed our check. Against 9 measured levels in insulators, which are less surely assigned, HSE06 gave a value for 7, and was 0.54 eV off on average (8% of the insulator's calculated gap), mostly too low. That missed our marks, but beat predicting no change between like cases. Against 36 measured valence offsets at insulators, HSE06 was 0.73 eV off on average (36% of their size), mostly too low. That missed our marks, but beat predicting no change between like cases. HSE06's isotropic hyperfine couplings were a median of 22% from 9 measured ones. That missed our marks, but beat predicting no change between like cases. This stack's HSE06 barrier for holes from 4H-SiC into amorphous SiO₂, at its (0001) face, is 0.30 eV (11%) under the median of 4 laboratories' measurements, which span 1.1 eV. This stack's HSE06 barrier for electrons from the valence edge of 4H-SiC into amorphous SiO₂, at its (0001) face, is 1.05 eV (18%) under one laboratory's measurement. A 4×4 k-mesh moved r²SCAN's formation energies of seven defects by up to 0.03 eV (about 1%) in a stack on Si that is 12 Å wide, and a Si vacancy's by 0.18 eV (about 5%) in one of 11 Å. The search for forms had one round unless the method says two, and it can miss a lower one, above all in a glass. After one round, a harder search put some charge over 0.1 eV lower in r²SCAN in 18 of 70 random defects, by 0.55 eV on average (19% of those formation energies) and up to 1.3. After two, a third round did so in 8 of 50 others, by 0.47 eV on average (23% of those formation energies) and up to 1.0. A state with fewer than two unpaired electrons had our DFT code's light search for lower electronic states, and its standard one lowered none of 180 such states. In 139 defects, VASP's r²SCAN levels on the same structures differed by 0.02 eV on average (0.8% of the first layer's HSE06 gap). In 73 cases drawn at random, a wider search from another seed found a passivated form over 0.1 eV lower in r²SCAN for 21, by up to 3.44 eV (74% of its binding energy). In 69 cases, VASP's r²SCAN binding energy on the same structures differed by 0.03 eV on average (0.5%).", "notes": ["Bare: At a level outside the gap of 4H-SiC, one of the two charges would in time give its carrier to those bands. It stays at the defect here, since this thin cell's gap is wider or its own atoms hold it.", "With the passivant: Other charges were tried only in r²SCAN, which gave none that HSE06 took up. This cell can't show a shallow level."], "conventions": "Edges, levels and orbitals count from each functional's own valence edge of 4H-SiC, where that layer comes nearest to the bare defect. A built-in field makes that edge vary with depth, which moves any energy that changes the charge. A binding energy is what it takes to remove the passivant, and a reaction energy is negative where passivation gives energy off. A solid element has its r²SCAN structure, a dense k-mesh, and no spin unless it's Cr, Mn, Fe, Co or Ni. An energy at an edge or at mid-gap has the Fermi level there in 4H-SiC, and each defect in its lowest held charge. Atoms keep their numbers in the clean stack, added ones follow those, and z runs across the layers. Each near atom is at its periodic image nearest the defect, so a bond may cross the cell's edge. An IAO charge is an atom's charge in our DFT code's intrinsic atomic orbitals.", "band_edges_eV": {"HSE06": {"4H-SiC": {"valence": 0.0, "conduction": 3.13}, "amorphous SiO₂": {"valence": -2.52, "conduction": 4.95}}, "HISS": {"4H-SiC": {"valence": 0.0, "conduction": 3.67}, "amorphous SiO₂": {"valence": -2.87, "conduction": 5.67}}, "TASK": {"4H-SiC": {"valence": 0.0, "conduction": 2.96}, "amorphous SiO₂": {"valence": -2.3, "conduction": 6.19}}, "r²SCAN": {"4H-SiC": {"valence": 0.0, "conduction": 2.6}, "amorphous SiO₂": {"valence": -2.1, "conduction": 4.26}}, "G₀W₀ from HSE06, in the bulk crystal, on HSE06's scale, with no like correction to the defect's levels": {"known_error": "G₀W₀'s edges aren't shown to be better than the hybrids'. It has no vertex terms or vibrations, its gap of Si is 1.41 eV, or 26% over the 1.12 measured at room temperature, and a start from r²SCAN made seven crystals' gaps 6 to 15% narrower.", "4H-SiC": {"valence": -0.68, "conduction": 3.01}}}, "reaction_energy_at_mid-gap_eV": {"exchanging atoms with α-rhombohedral B and graphite": {"HSE06": -2.91, "HISS": -3.05, "r²SCAN": -2.87}}, "effect on the gap of 4H-SiC": {"bare, it has a deep level in the gap; with the passivant, it is neutral across the gap": ["HSE06", "HISS", "r²SCAN"]}, "lowest_held_charges_as_the_Fermi_level_rises_through_that_gap": {"bare": {"HSE06": ["+1", "0"], "HISS": ["+1", "0"], "TASK": ["+1", "0"], "r²SCAN": ["+1", "0"]}, "passivated": {"HSE06": ["0"], "HISS": ["0"], "r²SCAN": ["0"]}}, "charge_transition_levels_eV": {"bare": {"+1/0": {"HSE06": 1.48, "HISS": 1.66, "TASK": 1.17, "r²SCAN": 1.05}, "0/−1": {"HSE06": 3.35, "HISS": 3.95, "TASK": 3.08, "r²SCAN": 2.87}}, "passivated": "No deep level was found."}, "agreement_of_the_functionals": {"all_give_the_reaction_with_the_elements_one_sign": true, "all_give_one_effect_on_the_gap": true}, "bare_at_mid-gap_in_HSE06": [{"charge": "0", "net_spin_moment_mu_B": 1, "atoms": [{"atom": "C169", "bonds_angstrom": {"C153": 1.575, "C152": 1.575, "C155": 1.578}, "bond_angles_degrees": [117.2, 117.7, 117.8], "iao_charge": 0.01, "iao_charge_in_the_clean_stack": -0.1}], "largest_move_of_a_host_atom_angstrom": {"within 5 Å": 0.17, "beyond": 0.01}, "hirshfeld_spins": {"C169": 0.57}, "hyperfine_couplings_MHz": [{"atom": "C169", "isotope": "C-13", "isotropic": 177.4, "principal_values": [105.4, 105.4, 321.3]}, {"atom": "Si137", "isotope": "Si-29", "isotropic": -73.7, "principal_values": [-85.5, -68.0, -67.5]}, {"atom": "Si140", "isotope": "Si-29", "isotropic": -73.6, "principal_values": [-85.3, -68.1, -67.5]}, {"atom": "C153", "isotope": "C-13", "isotropic": -19.7, "principal_values": [-21.7, -20.1, -17.3]}], "localised_orbitals": [{"eV": 1.12, "spin": "up", "filling": 1.0, "share_on_the_near_atoms": 0.83, "largest_shares": {"C169": 0.44}}], "included_correction_for_periodic_images_eV": 0.0}], "passivated_in_HSE06": [{"charge": "0", "net_spin_moment_mu_B": 0, "atoms": [{"atom": "B281", "bonds_angstrom": {"C152": 1.638, "C153": 1.64, "C155": 1.641}, "bond_angles_degrees": [118.9, 119.2, 119.6], "iao_charge": 0.27}], "new_bonds_angstrom": {"C152–B281": 1.64, "C153–B281": 1.64, "C155–B281": 1.64}, "largest_move_of_a_host_atom_angstrom": {"within 5 Å": 0.06, "beyond": 0.01}, "included_correction_for_periodic_images_eV": 0.0, "near_atoms_angstrom": {"B281": [0.0, 0.0, 0.0], "C152": [-0.39, -1.58, -0.14], "C153": [-1.18, 1.12, -0.18], "C155": [1.57, 0.45, -0.13], "Si140": [1.7, 0.49, -2.06], "Si137": [-0.42, -1.7, -2.07], "C124": [0.0, 0.01, -2.72], "Si138": [-1.27, 1.23, -2.09], "Si173": [2.04, 2.21, 0.38], "Si170": [-0.85, 2.9, 0.37], "Si166": [-2.12, -2.16, 0.36], "Si167": [-2.93, 0.71, 0.46], "Si177": [0.83, -2.92, 0.47], "Si172": [2.96, -0.71, 0.5], "C154": [2.57, -2.45, -0.12], "C158": [0.82, 3.46, -0.24], "C151": [-3.43, -0.96, -0.24]}}], "charges_tried_and_not_held_with_the_passivant": {"r²SCAN": {"+2": "a hole lay in the stack's own filled states, wholly or in part", "−2": "an electron lay in the stack's own empty states, wholly or in part"}}, "run_times": ["r²SCAN relaxation in our DFT code, 4 runs (279 to 280 atoms): 35 to 208 s each on 16 vCPUs (AMD EPYC, Intel Xeon).", "search of the defect's forms with the learned potential PET-MAD, 2 runs (279 atoms): 199 to 244 s each on 16 vCPUs (Intel Xeon).", "r²SCAN single point with a search for lower states in our DFT code, 4 runs (279 to 280 atoms): 97 to 285 s each on 16 vCPUs (AMD EPYC, Intel Xeon).", "r²SCAN rough single points on the proposed forms in our DFT code, 2 runs (279 atoms): 92 to 110 s each on 16 vCPUs (Intel Xeon, Intel Xeon 6975P-C).", "HSE06 relaxation in our DFT code (280 atoms): 266 s on 16 vCPUs (AMD EPYC).", "HSE06 single point with a search for lower states in our DFT code, 4 runs (279 to 280 atoms): 32 to 41 s each on one H200.", "HSE06 relaxation in our DFT code, 3 runs (279 atoms): 14 to 23 s each on one H200.", "HISS single point with a search for lower states in our DFT code, 4 runs (279 to 280 atoms): 43 to 75 s each on one H200.", "TASK single point with a search for lower states in our DFT code, 4 runs (279 to 280 atoms): 117 to 280 s each on 16 vCPUs (AMD EPYC, Intel Xeon).", "r²SCAN relaxation in our DFT code, 3 runs (279 atoms): 10 to 19 s each on one H100.", "r²SCAN single point with a search for lower states in our DFT code (279 atoms): 13 s on one H100.", "HSE06 relaxation in our DFT code (279 atoms): 14 s on one H100.", "HSE06 single point with a search for lower states in our DFT code (279 atoms): 31 s on one H100.", "HISS single point with a search for lower states in our DFT code (279 atoms): 55 s on one H100."]}